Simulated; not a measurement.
{"formula": "Ti4WRu5", "space_group": "P4/mmm", "property": "orbital make-up of the electronic states", "method": {"name": "r²SCAN, with Löwdin's projections of the states", "program": "our DFT code", "known_error": "In our tests on 61 crystals, our DFT code and VASP agreed within 0.05 eV on a centre and 1 point on a share nine times in ten, but another choice of orbitals often changes a share by 10 to 60% of itself, and typically moves a centre by 0.1 eV, or by 0.3 for an early metal's d and 0.7 for a metal's p."}, "notes": ["Our DFT code projects the states on free atoms' orbitals, made orthogonal by Löwdin's method, and our own script averages over energy, so counts and shares are approximate.", "A shell's centre is the mean energy of the middle 80% of its filled states, over all its element's atoms, and its marks are the means around their 10% and 90% points. Its count includes its share of the bonds, so a formally empty shell has one too.", "Energies are from the Fermi level, and states are counted down to −12 eV, or −17 for Ti 3d and W 5d. A shell may have gaps between its marks, so its centre is a mean and needn't be a level. Weight in a distant band can pull a mark far out, and the centre too.", "Densities of states are of both spins, and are converged to about 5%, except beside narrow peaks and in dips. Those at the Fermi level are averaged over about 0.1 eV, so beside a steep edge they take in its tail.", "The rest of the states lies in shells that aren't named, such as most elements' outer s, or in no orbital, as between the atoms. Most metals' empty p shells aren't projected on, so their neighbours' counts and shares take in part of that weight.", "These states are calculated without spin–orbit coupling, which would split W 5d."], "values": {"filled_shells": {"Ti 3d": {"electrons_per_atom": 2.7, "centre_eV": -2.98, "lower_mark_eV": -4.8, "upper_mark_eV": -1.1}, "W 5d": {"electrons_per_atom": 4.8, "centre_eV": -3.34, "lower_mark_eV": -5.5, "upper_mark_eV": -0.5}, "Ru 4d": {"electrons_per_atom": 7.3, "centre_eV": -3.33, "lower_mark_eV": -5.0, "upper_mark_eV": -1.7}}, "states_at_the_fermi_level_per_eV_per_atom": 0.43, "mean_states_per_eV_per_atom_in_ranges_from_the_fermi_level": {"−1.5 to 0 eV": 0.43, "−0.3 to 0 eV": 0.39, "0 to 0.3 eV": 0.55, "0 to 1.5 eV": 1.43}, "shares_at_the_fermi_level_percent": {"Ru 4d": 33, "Ti 3d": 29, "W 5d": 25, "the rest": 13}, "states_at_the_fermi_level_per_eV_per_atom_of_its_element": {"Ti 3d": 0.31, "W 5d": 1.08, "Ru 4d": 0.28}}, "structure": {"cell": {"a": 3.043, "c": 15.599}, "sites": [["Ti", "2g", 0, 0, 0.205], ["Ti", "2g", 0, 0, 0.4019], ["W", "1a", 0, 0, 0], ["Ru", "1d", 0.5, 0.5, 0.5], ["Ru", "2h", 0.5, 0.5, 0.1077], ["Ru", "2h", 0.5, 0.5, 0.3023]], "relaxed_in": "r²SCAN", "starting_structure": "a calculated one from the Alexandria database"}, "ground_state": {"method": "r²SCAN", "program": "our DFT code", "energy_above_hull_meV_per_atom": 63, "magnetic_order": "none"}, "notes_on_the_results": {"notes": ["Within 1.5 eV of the Fermi level the density of states, per eV and atom and averaged over about 0.1 eV, is highest (2.39) at +0.95 eV. Within 1.5 eV of the Fermi level it is lowest (0.31) at −0.80 eV."]}, "run_times": {"this_property": ["Our DFT code, r²SCAN single point with density of states (10 atoms, 432 k-points, 2,420-point k-mesh for the density of states): 30 s on 16 vCPUs (Intel Xeon)."]}}